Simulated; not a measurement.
{"formula": "Sc3Hf", "space_group": "Pmm2", "property": "orbital make-up of the electronic states", "method": {"name": "r²SCAN, with Löwdin's projections of the states", "program": "our DFT code", "known_error": "In our tests on 61 crystals, our DFT code and VASP agreed within 0.05 eV on a centre and 1 point on a share nine times in ten, but another choice of orbitals often changes a share by 10 to 60% of itself, and typically moves a centre by 0.1 eV, or by 0.3 for an early metal's d and 0.7 for a metal's p."}, "notes": ["Our DFT code projects the states on free atoms' orbitals, made orthogonal by Löwdin's method, and our own script averages over energy, so counts and shares are approximate.", "A shell's centre is the mean energy of the middle 80% of its filled states, over all its element's atoms, and its marks are the means around their 10% and 90% points. Its count includes its share of the bonds, so a formally empty shell has one too.", "Energies are from the Fermi level, and states are counted down to −17 eV. A shell may have gaps between its marks, so its centre is a mean and needn't be a level. Weight in a distant band can pull a mark far out, and the centre too.", "Densities of states are of both spins, and are converged to about 5%, except beside narrow peaks and in dips. Those at the Fermi level are averaged over about 0.1 eV, so beside a steep edge they take in its tail.", "The rest of the states lies in shells that aren't named, such as most elements' outer s, or in no orbital, as between the atoms. Most metals' empty p shells aren't projected on, so their neighbours' counts and shares take in part of that weight.", "The d shell of Sc is wide enough to take in part of the neighbours' states, so its weight in the filled states and at the Fermi level can be too high.", "These states are calculated without spin–orbit coupling, which would split Hf 5d.", "The remaining notes are on the crystal's structure and ground state.", "r²SCAN can give a metal moments that are too large, or that the real one lacks, and can choose the wrong order."], "caution": "The crystal's structure or ground state is in some doubt; see the notes after the results.", "values": {"filled_shells": {"Sc 3d": {"electrons_per_atom": 1.8, "centre_eV": -0.95, "lower_mark_eV": -2.2, "upper_mark_eV": -0.2}, "Hf 5d": {"electrons_per_atom": 3.2, "centre_eV": -1.02, "lower_mark_eV": -2.2, "upper_mark_eV": -0.2}}, "states_at_the_fermi_level_per_eV_per_atom": 1.18, "mean_states_per_eV_per_atom_in_ranges_from_the_fermi_level": {"−1.5 to 0 eV": 1.25, "−0.3 to 0 eV": 1.49, "0 to 0.3 eV": 1.06, "0 to 1.5 eV": 1.38}, "shares_at_the_fermi_level_percent": {"Sc 3d": 58, "Hf 5d": 27, "the rest": 15}, "states_at_the_fermi_level_per_eV_per_atom_of_its_element": {"Sc 3d": 0.91, "Hf 5d": 1.28}}, "structure": {"cell": {"a": 3.258, "b": 5.161, "c": 5.692}, "sites": [["Sc", "1a", 0, 0, 0], ["Sc", "1b", 0, 0.5, 0.3337], ["Sc", "1c", 0.5, 0, 0.511], ["Hf", "1d", 0.5, 0.5, 0.8377]], "relaxed_in": "r²SCAN", "starting_structure": "a calculated one from the Alexandria database"}, "ground_state": {"method": "r²SCAN", "program": "our DFT code", "energy_above_hull_meV_per_atom": 44, "magnetic_order": "antiferromagnetic"}, "notes_on_the_results": {"notes": ["Within 1.5 eV of the Fermi level the density of states, per eV and atom and averaged over about 0.1 eV, is highest (2.24) at +1.30 eV. Within 1.5 eV of the Fermi level it is lowest (0.79) at +0.60 eV.", "The remaining notes are on the crystal's structure and ground state.", "Another structure of this formula, one from Alexandria in space group Imm2, lies 6 meV per atom below the crystal."]}, "run_times": {"this_property": ["Our DFT code, r²SCAN single point with density of states, 2 runs (8 atoms, 275 k-points, 1,620-point k-mesh for the density of states, spin-polarised): 44 to 63 s each on 16 vCPUs (AMD EPYC)."]}}